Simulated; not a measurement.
{"material": "amorphous SiO₂/largely crystalline HfO₂ with an oxide layer of 75% Zr and 25% Hg", "family": "dipole layers between amorphous silica and largely crystalline hafnia", "design": {"dopant": "Zr", "codopant": "Hg", "share": 25}, "added_cations_1e14_per_cm2": {"Hg": 1.81, "Zr": 5.44}, "method": "Learned potentials made this structure. NEP89 quenched the two films, and PET-MAD relaxed them, and then, with every mass set to 25 u, melted the middle of the stack at 5000 K, held it at 3200 K for 4.5 ps, cooled it to 1400 K in 9 ps and then to 100 K, and relaxed it. r²SCAN at 500 eV (PAW, Γ point, dipole correction) then relaxed it for up to 12 steps, towards 0.12 eV/Å. Atoms tagged 0 stayed where the potentials put them, and those tagged 2 moved as one body. The undoped stacks' and crystalline oxides' values were calculated beforehand in the DFT code, with the same PAW files. A threshold shift is the vacuum step of a blank, which is the same stack with a layer of HfO₂, less this stack's.", "check_against_measurements": "This method missed its check: for six elements, differences between mean shifts were 0.32 V off, where 0.25 was allowed and predicting no change gives 0.44. That supports a large change's direction, and not its size. The other quantities are unchecked. No measured shift was compared for Hg. No measured shift was compared for Zr.", "limits": "There is no silicon channel, gate metal or fixed charge, and the layer was put at the interface by hand. The potentials have no explicit long-range electrostatics. PET-MAD's energies favour large dipoles more than r²SCAN's do, so it probably exaggerates differences between layers. The slab's free faces can set its gap. The melt's height is fixed by an assumed volume for each oxide, which the added thickness mostly repeats.", "note": "This is one small glass. Its step scatters from glass to glass by 0.6 to 1.2 V, depending on the layer, so only the mean of many is a prediction. A state's shares are as the DFT code divides it among the atoms, and another division would give other shares.", "zero_of_the_shifts": "The blank only adds HfO₂ to HfO₂, which should shift nothing, yet its vacuum step lies 0.26 ± 0.05 V from that of the stack with no layer, for an unknown cause. So the zero of these shifts is unsure by about that much, and those from the blank were mostly more negative than the measured ones.", "threshold_shift_of_all_cells_V": {"mean": -0.465, "standard_error": 0.078, "cells": 104, "mean_from_the_stack_with_no_layer": -0.166}, "r2SCAN": {"vacuum_step_hafnia_less_silica_eV": -1.249, "slab_gap_eV": 3.573, "highest_filled_state_shares": {"Si": 0.0, "O": 0.92, "Hf": 0.04, "Zr": 0.0, "Hg": 0.04}, "lowest_empty_state_shares": {"Si": 0.04, "O": 0.5, "Hf": 0.01, "Zr": 0.08, "Hg": 0.38}, "threshold_shift_V": -0.592, "largest_force_left_eV_per_angstrom": 0.088, "dopants": {"Hg": {"effective_coordination_number": 2.61, "oxygen_bond_angstrom": 2.098, "share_of_its_oxygens_on_Si": 0.33, "share_of_its_oxygens_on_Hf": 0.5}, "Zr": {"effective_coordination_number": 4.5, "oxygen_bond_angstrom": 2.043, "share_of_its_oxygens_on_Si": 0.35, "share_of_its_oxygens_on_Hf": 0.43}}, "Si_O_Si_bridges": 43, "oxygens_on_one_Si": 10, "O_O_bonds": 0}, "structure_from_the_learned_potentials": {"cell_angstrom": [10.5, 10.5, 29.0], "elements": "Si O O O O Si Si O O O Si O Si O O Si Si O Si Si O O O O O O O Si O O Si O O O O O O O Si O Si Si O O Si O Si O O O O Si O O O O Si O O O Si O O Si O O Si O O Si Si Si O O O O Hf O O Hf Hf O O O O O Hf O O O O O Hf O O O Hf O O O O O O Hf O O Hf Hf Hf O O O O O Hf O O Hf Hf Hf O O Hf O O Hf O O O O Hf Hf O O Hf O Hf O Hf Hf O Hf Hf O O Zr Zr Zr Zr O O O O Hg O O O O O O O Zr O Hg Zr O", "tags": "1111101001001000110101010100110100111100100110101001001000011110010110111121112112111211121211222122111121221212211111122222212121221122221222221111111111111111111111", "positions_angstrom": [[4.973, 3.283, 13.302], [6.548, 8.498, 12.319], [2.907, 8.622, 11.244], [4.183, 9.284, 13.457], [6.195, 4.106, 12.666], [1.683, 9.349, 5.872], [9.215, 6.828, 9.587], [3.358, 4.165, 8.467], [4.925, 0.256, 5.629], [8.326, 8.023, 10.277], [9.61, 0.079, 6.056], [5.833, 0.377, 8.096], [3.237, 1.801, 11.249], [0.012, 7.313, 8.748], [5.95, 8.423, 5.3], [5.747, 9.278, 8.366], [8.21, 2.448, 9.966], [4.475, 2.339, 12.08], [7.364, 8.308, 6.144], [2.79, 9.504, 12.606], [2.105, 6.207, 7.715], [8.316, 5.361, 12.849], [8.967, 1.576, 5.878], [9.177, 2.816, 14.277], [4.511, 8.769, 7.42], [5.756, 8.666, 9.877], [7.072, 8.589, 7.727], [4.584, 9.181, 5.826], [9.779, 2.415, 10.376], [1.786, 2.551, 11.181], [1.116, 0.447, 8.177], [2.782, 0.487, 12.054], [8.209, 4.13, 6.568], [3.106, 8.949, 5.148], [5.739, 7.514, 14.687], [0.567, 4.558, 12.8], [4.053, 5.165, 16.173], [7.272, 1.242, 10.538], [8.014, 2.541, 6.8], [8.266, 6.064, 8.468], [5.248, 8.06, 13.28], [0.682, 6.831, 7.343], [0.907, 7.991, 6.265], [5.479, 2.372, 14.563], [6.801, 7.819, 10.826], [1.533, 2.036, 8.162], [9.865, 1.42, 13.945], [8.243, 2.182, 8.372], [1.471, 4.957, 10.008], [2.145, 10.183, 7.184], [6.48, 2.259, 6.392], [0.512, 1.562, 10.936], [10.131, 0.107, 7.613], [10.202, 5.732, 6.687], [5.121, 7.915, 17.742], [7.892, 6.78, 5.975], [8.597, 5.654, 6.919], [3.987, 2.076, 7.202], [8.492, 9.428, 5.736], [6.641, 6.209, 10.957], [0.758, 5.402, 11.414], [3.634, 6.434, 9.93], [7.699, 3.892, 10.524], [5.31, 1.259, 6.833], [0.48, 10.253, 5.178], [3.665, 1.763, 9.693], [3.064, 2.584, 8.4], [0.9, 0.34, 9.857], [1.92, 6.407, 12.025], [2.675, 5.5, 9.035], [3.256, 7.06, 11.375], [7.241, 4.89, 11.737], [0.001, 1.147, 12.447], [3.61, 0.209, 20.16], [1.937, 9.322, 22.038], [7.236, 0.218, 20.077], [7.327, 9.558, 18.268], [7.339, 5.175, 15.885], [8.935, 9.322, 22.036], [3.65, 9.347, 18.475], [1.96, 6.721, 19.726], [3.687, 8.996, 23.85], [7.163, 2.76, 20.012], [2.106, 6.628, 15.084], [0.392, 0.807, 15.066], [1.933, 1.35, 21.836], [0.108, 4.135, 18.551], [0.235, 5.396, 20.215], [7.045, 7.989, 19.713], [5.436, 4.071, 22.036], [8.966, 2.936, 18.148], [8.937, 4.074, 22.04], [5.375, 6.773, 19.696], [3.71, 8.044, 19.959], [3.686, 1.303, 23.79], [0.185, 6.555, 23.801], [3.688, 10.435, 22.32], [8.974, 5.449, 18.297], [7.186, 6.554, 23.796], [1.937, 4.074, 22.035], [0.22, 0.18, 20.162], [0.148, 4.888, 15.825], [1.503, 5.579, 18.037], [5.46, 1.567, 19.697], [0.189, 3.744, 23.85], [7.228, 5.444, 20.216], [5.436, 7.85, 23.426], [0.185, 10.437, 22.321], [7.322, 4.133, 18.522], [7.185, 3.744, 23.852], [1.45, 2.642, 17.868], [0.185, 8.998, 23.849], [8.934, 1.35, 21.84], [3.697, 2.643, 19.444], [1.893, 1.445, 16.285], [6.944, 10.294, 16.394], [3.652, 5.529, 20.135], [8.958, 1.58, 19.734], [8.843, 6.878, 19.722], [8.935, 7.85, 23.427], [8.937, 6.602, 21.842], [3.688, 6.554, 23.798], [5.436, 2.599, 23.426], [5.434, 1.349, 21.84], [0.186, 1.304, 23.793], [1.908, 1.553, 19.705], [7.184, 8.995, 23.851], [1.966, 8.068, 18.077], [5.434, 6.597, 21.843], [0.169, 7.927, 19.921], [8.936, 2.599, 23.426], [1.935, 7.851, 23.43], [5.358, 0.055, 18.339], [0.209, 2.732, 20.051], [0.186, 5.189, 22.327], [5.437, 9.321, 22.034], [3.687, 5.188, 22.325], [7.187, 1.303, 23.797], [0.152, 9.353, 18.489], [7.187, 5.186, 22.324], [1.935, 6.602, 21.845], [1.936, 2.599, 23.422], [7.187, 10.437, 22.323], [3.686, 3.745, 23.85], [9.05, 0.199, 18.241], [8.924, 4.904, 14.665], [5.61, 6.309, 16.28], [2.037, 4.745, 14.294], [0.802, 6.788, 16.424], [3.778, 4.344, 13.514], [8.83, 0.052, 13.984], [2.173, 2.988, 15.206], [6.002, 2.564, 17.751], [3.694, 4.028, 17.85], [1.886, 0.139, 18.162], [9.852, 6.014, 10.849], [3.702, 0.609, 16.282], [9.764, 7.15, 14.799], [8.928, 8.195, 18.079], [1.45, 9.154, 13.446], [5.821, 5.469, 18.192], [10.294, 9.046, 14.527], [0.384, 8.948, 16.373], [7.725, 0.426, 12.271], [5.616, 1.221, 16.244], [4.476, 6.91, 12.418]]}, "structure_after_r2SCAN": {"cell_angstrom": [10.5, 10.5, 29.0], "elements": "Si O O O O Si Si O O O Si O Si O O Si Si O Si Si O O O O O O O Si O O Si O O O O O O O Si O Si Si O O Si O Si O O O O Si O O O O Si O O O Si O O Si O O Si O O Si Si Si O O O O Hf O O Hf Hf O O O O O Hf O O O O O Hf O O O Hf O O O O O O Hf O O Hf Hf Hf O O O O O Hf O O Hf Hf Hf O O Hf O O Hf O O O O Hf Hf O O Hf O Hf O Hf Hf O Hf Hf O O Zr Zr Zr Zr O O O O Hg O O O O O O O Zr O Hg Zr O", "tags": "1111101001001000110101010100110100111100100110101001001000011110010110111121112112111211121211222122111121221212211111122222212121221122221222221111111111111111111111", "positions_angstrom": [[4.987, 3.2, 13.131], [6.558, 8.483, 12.275], [2.956, 8.623, 11.193], [4.216, 9.258, 13.422], [6.205, 4.095, 12.6], [1.683, 9.349, 5.872], [9.21, 6.835, 9.574], [3.358, 4.165, 8.467], [4.925, 0.256, 5.629], [8.33, 8.034, 10.265], [9.61, 0.079, 6.056], [5.833, 0.377, 8.096], [3.251, 1.746, 11.197], [0.012, 7.313, 8.748], [5.95, 8.423, 5.3], [5.747, 9.278, 8.366], [8.211, 2.461, 9.952], [4.589, 2.24, 11.895], [7.364, 8.308, 6.144], [2.825, 9.478, 12.568], [2.105, 6.207, 7.715], [8.302, 5.379, 12.767], [8.967, 1.576, 5.878], [9.143, 2.737, 14.128], [4.511, 8.769, 7.42], [5.748, 8.671, 9.869], [7.072, 8.589, 7.727], [4.584, 9.181, 5.826], [9.779, 2.404, 10.367], [1.808, 2.519, 11.148], [1.116, 0.447, 8.177], [2.797, 0.482, 12.077], [8.209, 4.13, 6.568], [3.106, 8.949, 5.148], [5.825, 7.458, 14.589], [0.551, 4.532, 12.735], [4.038, 4.966, 15.813], [7.223, 1.291, 10.497], [8.014, 2.541, 6.8], [8.266, 6.064, 8.468], [5.272, 8.031, 13.227], [0.682, 6.831, 7.343], [0.907, 7.991, 6.265], [5.472, 2.266, 14.373], [6.801, 7.814, 10.787], [1.533, 2.036, 8.162], [9.827, 1.332, 13.837], [8.243, 2.182, 8.372], [1.46, 4.949, 9.98], [2.145, 10.183, 7.184], [6.48, 2.259, 6.392], [0.52, 1.542, 10.897], [10.131, 0.107, 7.613], [10.202, 5.732, 6.687], [5.091, 7.718, 17.454], [7.892, 6.78, 5.975], [8.597, 5.654, 6.919], [3.987, 2.076, 7.202], [8.492, 9.428, 5.736], [6.614, 6.21, 10.892], [0.747, 5.403, 11.378], [3.646, 6.417, 9.918], [7.717, 3.917, 10.467], [5.31, 1.259, 6.833], [0.48, 10.253, 5.178], [3.638, 1.679, 9.637], [3.064, 2.584, 8.4], [0.913, 0.311, 9.841], [1.9, 6.422, 11.97], [2.675, 5.5, 9.035], [3.255, 7.052, 11.35], [7.23, 4.897, 11.67], [0.018, 1.058, 12.374], [3.658, 0.072, 19.855], [1.982, 9.198, 21.725], [7.284, 0.089, 19.776], [7.394, 9.422, 17.979], [7.363, 4.982, 15.749], [8.981, 9.198, 21.724], [3.689, 9.213, 18.174], [2.01, 6.594, 19.439], [3.732, 8.871, 23.538], [7.212, 2.637, 19.683], [2.149, 6.54, 14.912], [0.326, 0.706, 14.957], [1.978, 1.225, 21.524], [0.162, 4.012, 18.227], [0.269, 5.271, 19.901], [7.077, 7.848, 19.374], [5.481, 3.946, 21.724], [9.02, 2.81, 17.824], [8.982, 3.949, 21.727], [5.403, 6.642, 19.397], [3.749, 7.92, 19.669], [3.731, 1.178, 23.478], [0.23, 6.431, 23.488], [3.733, 10.31, 22.007], [9.036, 5.335, 17.973], [7.232, 6.429, 23.483], [1.983, 3.949, 21.722], [0.26, 0.067, 19.87], [0.219, 4.758, 15.659], [1.595, 5.445, 17.764], [5.519, 1.428, 19.396], [0.234, 3.62, 23.537], [7.287, 5.312, 19.891], [5.481, 7.725, 23.114], [0.23, 10.312, 22.008], [7.374, 4.013, 18.172], [7.23, 3.62, 23.539], [1.51, 2.505, 17.581], [0.231, 8.873, 23.537], [8.979, 1.226, 21.527], [3.749, 2.492, 19.145], [1.93, 1.266, 16.044], [6.99, 10.12, 16.099], [3.692, 5.388, 19.833], [8.998, 1.476, 19.426], [8.893, 6.736, 19.416], [8.981, 7.726, 23.114], [8.983, 6.477, 21.53], [3.733, 6.429, 23.486], [5.481, 2.474, 23.113], [5.479, 1.224, 21.527], [0.231, 1.179, 23.48], [1.953, 1.428, 19.42], [7.23, 8.871, 23.538], [1.996, 7.939, 17.799], [5.479, 6.472, 21.53], [0.218, 7.8, 19.641], [8.982, 2.474, 23.113], [1.98, 7.726, 23.117], [5.418, -0.106, 18.046], [0.25, 2.614, 19.737], [0.232, 5.064, 22.014], [5.482, 9.196, 21.722], [3.732, 5.063, 22.012], [7.232, 1.178, 23.484], [0.19, 9.24, 18.238], [7.232, 5.061, 22.012], [1.98, 6.477, 21.533], [1.982, 2.474, 23.11], [7.233, 10.312, 22.01], [3.731, 3.62, 23.537], [9.096, 0.079, 17.947], [8.973, 4.819, 14.53], [5.592, 6.113, 16.038], [2.092, 4.623, 14.182], [0.836, 6.715, 16.227], [3.738, 4.219, 13.22], [8.787, -0.029, 13.84], [2.224, 2.8, 14.956], [6.035, 2.404, 17.455], [3.718, 3.852, 17.532], [1.922, 0.003, 17.895], [9.846, 6.024, 10.828], [3.728, 0.396, 16.042], [9.778, 7.039, 14.641], [8.995, 8.062, 17.791], [1.48, 9.091, 13.367], [5.794, 5.285, 17.927], [10.257, 8.947, 14.334], [0.426, 8.86, 16.138], [7.631, 0.459, 12.216], [5.635, 1.028, 15.995], [4.467, 6.886, 12.395]]}, "run_times": ["melt and quench of 2 cells with the learned potential PET-MAD, 64 runs (166 atoms): 2,075 to 6,027 s each on 4 vCPUs (AMD EPYC, Intel Xeon).", "r²SCAN relaxation, 120 runs (166 atoms): 161 to 1,134 s each on 16 vCPUs (AMD EPYC, Intel Xeon).", "HSE06 single point, 3 runs (166 atoms): 475 to 554 s each on 16 vCPUs (AMD EPYC)."]}